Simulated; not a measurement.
{"fragment": "NH2", "formula": "H2N", "covered_by": "PhEt*, 3 in the cell, or 1.8 a nm²", "abbreviations": {"PhEt": "ethylbenzene, C8H10"}, "face": "Ru(10-15)", "about": "Part of a network of reactions for the thermal atomic layer deposition of Ru on itself. The slab was cut from the crystal at rev-vdW-DF2's lattice (a = 2.711, c = 4.276 Å), and is 7.2 Å thick, with its lowest 50% of atoms held. It has narrow (0001) terraces, between steps of both close-packed sorts. In rev-vdW-DF2's tests of this slab with Cl, CO and an adatom, a finer k-mesh than the energies' moved an energy of adsorption by up to 0.01 eV (0.6%), a wider cell (where the site was the same) by 0.01 eV (0.6%), and more held layers by 0.13 eV (7.0%), where the percentages are of those energies' mean size.", "method": "Plane-wave PAW DFT in our DFT code. rev-vdW-DF2 made the structures and vibrations, from starts that learned potentials proposed, and r²SCAN+rVV10, optB88-vdW and RPBE are single points on those structures. optB88-vdW is close kin to rev-vdW-DF2, so their agreement shows little. RPBE has no dispersion, so it binds large fragments too weakly, to the slab and to each other. A star marks what is adsorbed. Energies are electronic, with no zero-point energy unless they say so. PET-MAD ran with D3 dispersion. The slab is Ru100, with its lowest 50 atoms held, in a cell of 1.69 nm² by 25 Å, with a dipole correction. Its k-mesh is 2×2 shifted for structures and 2×2 shifted for energies, which are extrapolated from a Gaussian smearing of 0.2 eV. Each energy had a search for lower electronic states. rev-vdW-DF2's also tested for a magnet, and the other methods have spin only where it found one. In a bond or a structure the slab's atoms are marked (s) and the layer's (l), and z is from the slab's highest atom under the layer alone. Atoms count as bonded within 1.22 times the sum of their covalent radii plus 0.1 Å, and hollows of different stacking aren't told apart. Wavenumbers are with the slab held still, so by the reduced mass the stretch of a bond to one of its atoms is too low, by up to about half where that atom is much the lighter. The layer is held still too, so the stretch of a heavy atom's bond to one of its light atoms can be several times too low. The layer's copies are spectators, and whatever the equation names is added to them. Every structure has that same count, which stay whole on the slab but are arranged anew, and its energy is taken against the layer alone, as its own search arranged it, which needn't be the lowest way. What is added can squeeze the spectators into the rest of a small cell, which can cost more than on a wide face at this coverage. Only a metal atom that is added, bare or in a complex, may bond to spectators, and not if one of its ligands is their like. Any other bond to one counts as another species, and so as another step. Whether such a layer would form, or last at a process's temperature, isn't tested here.", "the_layer_alone_in_rev-vdW-DF2": {"copies_by_their_bonds": {"C to 1 Ru (×6)": 2, "C to 1 Ru (×5)": 1}}, "known_errors": ["Against 9 binding energies of H, O and small molecules on Ru, Rh and Ir, derived from measurements, the mean absolute error was 0.33 eV (29% of the mean size) in rev-vdW-DF2, 0.49 (43%) in r²SCAN+rVV10, 0.33 (29%) in optB88-vdW and 0.29 (25%) in RPBE. In rev-vdW-DF2, all of them were too strong. RPBE's error is mostly that of NH₃ and two alkanes, which it binds too weakly or not at all. In rev-vdW-DF2, 7 differences between them of over 0.2 eV (0.61 on average) were 25% off, and 100% had the right sign. So rev-vdW-DF2 missed our pass mark (0.2 eV and 25%, with differences under 50% off and 85% right in sign). Trends between faces are barely tested. No measured case had a halogen, a precursor or a large ligand, or was on Mo or a compound.", "That check is of clean faces. Among spectators only two values were checked, water's binding among O on Ru and CO's barrier to burning among O on Rh (with 0.44 of a layer, against the measured 0.5), and the mean absolute error was 0.18 eV (20% of the mean size) in rev-vdW-DF2, 0.33 (37%) in r²SCAN+rVV10, 0.18 (21%) in optB88-vdW and 0.27 (30%) in RPBE. These are too few for a pass.", "A lower arrangement may exist. A fragment that is no step's reactant has seldom had such a start.", "Of 161 random states and tops on covered faces, a search twice as long from another seed found one lower by over 0.1 eV for 29 (18%), by 1.12 eV at most, and only a higher one for 25. It found one for 1 of the 2 that had none.", "In 14 random cases with no spin in the narrower cells, VASP's r²SCAN+rVV10 gave the saddles' heights over their two ends within 0.008 eV of this program's on average (1.0% of their mean size), and 0.04 eV at worst."], "search": "The learned potential PET-MAD relaxed 66 starts, and then 32 changes to the lowest. Some were set aside, as it bonded to a spectator (6 starts); a spectator broke up (5 starts). Another learned potential relaxed the lowest again. DFT relaxed 4 of the proposed structures.", "reaction": "NH3(g) → NH2* + 0.5 H2(g)", "its_energy_eV": {"covered": {"rev-vdW-DF2": -1.07, "r²SCAN+rVV10": -1.14, "optB88-vdW": -1.1, "RPBE": -0.59, "range": "0.55 eV, 56% of their mean size (0.07 eV without RPBE)", "signs": "agree"}, "clean": {"rev-vdW-DF2": -1.28, "r²SCAN+rVV10": -1.37, "optB88-vdW": -1.29, "RPBE": -0.83}}, "rise_from_the_clean_face_eV": {"rev-vdW-DF2": 0.21, "r²SCAN+rVV10": 0.22, "optB88-vdW": 0.19, "RPBE": 0.24, "range": "0.05 eV, 23% of their mean size (0.03 eV without RPBE)", "signs": "agree"}, "in_rev-vdW-DF2": {"bonded": "N to 2 Ru", "bonded_on_the_clean_face": "N to 2 Ru", "bonds_to_the_slab_Å": {"N1–Ru(s)": [2.09, 2.09]}, "own_bonds_Å": {"N1–H2": 1.03, "N1–H3": 1.02}, "bader_charge_e": -0.38, "bader_charges_e": {"N1": -1.08, "H2": 0.35, "H3": 0.36}, "work_function_eV": {"the_layer_alone": 3.6, "with_it": 3.49}, "wavenumbers_cm-1": "121 338 446 575 657 687 1474 3326 3422", "to_the_nearest_spectators_Å": ["H2–H(l) 2.23", "N1–H(l) 3.04", "H3–H(l) 3.29"], "structure_Å": "N1 0.00 0.00 1.54; H2 -0.76 -0.43 2.08; H3 0.70 0.36 2.19; Ru(s) -0.60 1.25 -0.02; Ru(s) 0.78 -1.18 0.00; H(l) -1.50 -2.43 1.44; H(l) -1.88 2.06 2.74; H(l) 3.56 1.66 1.23"}, "notes": ["Some of the clean face's values are from a cell of another width."], "run_times": ["a search for a fragment's layers with the learned potential PET-MAD (190 atoms): 4,506 s on 16 vCPUs (AMD EPYC).", "anneals by molecular dynamics, and relaxations with a learned potential, and not DFT (154 atoms): 36 s on one shared H100.", "relaxations with a learned potential, and not DFT, 2 runs (154 to 157 atoms): 2 s each on one shared H100.", "rev-vdW-DF2 relaxation of a slab in our DFT code, 8 runs (154 to 157 atoms): 261 to 1,296 s each on 16 vCPUs (AMD EPYC, Intel Xeon).", "rev-vdW-DF2 single point on a slab in our DFT code, with a search for lower electronic states, 4 runs (154 to 157 atoms): 62 to 994 s each on 16 vCPUs (AMD EPYC).", "a search for a fragment's poses with the learned potential PET-MAD (103 atoms): 119 s on 16 vCPUs (AMD EPYC).", "a search for a fragment's poses among spectators with the learned potential PET-MAD (157 atoms): 763 s on 16 vCPUs (AMD EPYC).", "r²SCAN+rVV10 single point on a slab in our DFT code, with a search for lower electronic states, 2 runs (154 to 157 atoms): 411 to 461 s each on 16 vCPUs (AMD EPYC, Intel Xeon).", "optB88-vdW single point on a slab in our DFT code, with a search for lower electronic states, 2 runs (154 to 157 atoms): 120 to 121 s each on 16 vCPUs (AMD EPYC, Intel Xeon).", "RPBE single point on a slab in our DFT code, with a search for lower electronic states, 2 runs (154 to 157 atoms): 166 to 196 s each on 16 vCPUs (Intel Xeon).", "rev-vdW-DF2 force constants of an adsorbate by finite differences in our DFT code (157 atoms): 977 s on 16 vCPUs (Intel Xeon)."]}